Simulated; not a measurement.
{"formula": "Bi2Mo3O12", "space_group": "P2_1/c", "property": "band gap", "method": {"name": "HSE06, without phonons or spin–orbit coupling, but for the values that name the coupling", "program": "dft", "known_error": "In our tests on 25 oxides of early transition metals to which it gave 2 to 4 eV, HSE06 missed the measured gap, mostly an edge of absorption, by 0.4 eV on average, and was usually too wide."}, "notes": ["HSE06's band edges were sought on its k-mesh, at points where the ground state's bands lie at or near their edges, and where its own levels pointed to a narrower gap. So a place that symmetry doesn't fix is usually taken from those bands, and is only rough.", "The change that spin–orbit coupling makes to the gap is from HSE06 made self-consistent with it.", "Coordinates of k are in the reciprocal axes of the conventional cell."], "caution": "The crystal's structure or ground state is in some doubt; see the notes after the results.", "values": {"band_gap_eV": 3.69, "gap_type": "indirect, but nearly direct", "valence_top_at": "near k = (0.17, 0, 0.33)", "conduction_bottom_at": "near k = (0.03, 0, 0.11)", "least_direct_gap_eV": 3.71, "least_direct_gap_at": "near k = (0.12, 0.06, 0.3)", "band_gap_with_spin_orbit_eV": 3.46, "least_direct_gap_with_spin_orbit_eV": 3.47}, "measured": ["Measured: band gap 2.88 eV."], "structure": {"cell": {"a": 7.709, "b": 11.463, "c": 11.951, "beta": 114.61}, "sites": [["Bi", "4e", 0.09, 0.1294, 0.4181], ["Bi", "4e", 0.2634, 0.6329, 0.7562], ["Mo", "4e", 0.0435, 0.6139, 0.4191], ["Mo", "4e", 0.2601, 0.1321, 0.8006], ["Mo", "4e", 0.4241, 0.6501, 0.1073], ["O", "4e", 0.0444, 0.2087, 0.8007], ["O", "4e", 0.0606, 0.0542, 0.2394], ["O", "4e", 0.1276, 0.2108, 0.0783], ["O", "4e", 0.1345, 0.5493, 0.5777], ["O", "4e", 0.1564, 0.0584, 0.6603], ["O", "4e", 0.2219, 0.6962, 0.1489], ["O", "4e", 0.2319, 0.7043, 0.4328], ["O", "4e", 0.2962, 0.5606, 0.9791], ["O", "4e", 0.3035, 0.0289, 0.9111], ["O", "4e", 0.3754, 0.2069, 0.4284], ["O", "4e", 0.4568, 0.0503, 0.2799], ["O", "4e", 0.4881, 0.185, 0.7973]], "relaxed_in": "r²SCAN", "starting_structure": "a calculated one from the Materials Project"}, "ground_state": {"method": "r²SCAN", "program": "dft", "energy_above_hull_meV_per_atom": 0, "band_gap_eV": 2.9, "band_gap_with_spin_orbit_eV": 2.73, "magnetic_order": "none"}, "notes_on_the_results": {"notes": ["At their nearest, the two edges' k-points lie 0.21 Å⁻¹ apart.", "The remaining notes are on the crystal's structure and ground state.", "The ground state's band edges weren't searched for again with spin–orbit coupling, so its gap with that may be too wide."]}, "run_times": {"this_property": ["HSE06 single point with band energies, 2 runs (68 atoms, bands at 3 k-points): 52 s (4 k-points) and 70 s (6 k-points) on 32 vCPUs (AMD EPYC).", "HSE06+SOC single point with band energies (68 atoms, 4 k-points, bands at 3 k-points): 14 min on 16 vCPUs (Intel Xeon).", "Together these used 4.8 vCPU-hours."]}}